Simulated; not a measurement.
{"formula": "Ba2LaPdO6", "space_group": "Fm-3m", "property": "magnetic ground state among collinear orders", "method": {"name": "r²SCAN", "program": "dft", "known_error": "On oxides and halides that come out as metals without a U in our tests, it told rightly whether a magnet has a net moment or is an antiferromagnet in 25 of 44, and gave moments to 32 of 38 that have no magnetic order. Its competing phases and elements may have used any of our builds. Put on one zero, their energies agreed within 0.13 meV per atom in nine of ten, but about one magnetic run in fifty ended in another state."}, "notes": ["The moments are spins alone, and a site's is that within a sphere whose radius is about 0.4 of its atom's shortest bond.", "Without a U, r²SCAN can turn an insulating oxide or halide with moments into a metal.", "r²SCAN can give a metal moments that are too large, or that the real one lacks, and can choose the wrong order."], "caution": "Some of these results are doubtful; see the notes after them.", "structure": {"cell": {"a": 8.561}, "sites": [["Ba", "8c", 0.25, 0.25, 0.25], ["La", "4a", 0, 0, 0], ["Pd", "4b", 0.5, 0.5, 0.5], ["O", "24e", 0.2702, 0, 0]], "relaxed_in": "r²SCAN", "starting_structure": "a calculated one from the Alexandria database"}, "values": {"magnetic_order": "ferromagnetic", "kind_of_order_is_decided_in_this_method": true, "net_moment_μB_per_formula_unit": 1.0, "magnetisation_T": 0.074, "site_moments_μB": {"Pd": 0.34, "O": 0.09}, "spin_polarisation_at_fermi_level_percent": -99, "whole_band_gap_of_the_insulating_spin_eV": 2.49, "list_of_orders": [{"order": "parallel spins", "energy_meV_per_magnetic_atom": 0}, {"order": "spins opposed in 1/4 of the Pd–Pd pairs at 6.05 Å", "energy_meV_per_magnetic_atom": 15.7}, {"order": "spins opposed in half of the Pd–Pd pairs at 6.05 Å", "energy_meV_per_magnetic_atom": 31}, {"order": "spins opposed in 2/3 of the Pd–Pd pairs at 6.05 Å (0.2 μB on Pd)", "energy_meV_per_magnetic_atom": 42}]}, "ground_state": {"method": "r²SCAN", "program": "dft", "energy_above_hull_meV_per_atom": 58}, "notes_on_the_results": {"notes": ["By their coarse meshes of k-points, the list's energies can be several meV off.", "The polarisation is averaged over about 0.1 eV, and is negative since it favours the minority spin.", "This is the lowest state found from nine collinear starts. The list's distances and energies, per Pd, are from rougher runs with fewer k-points, on the structure relaxed from parallel spins. With the full k-points, and relaxed only where that promised a gain, the best other state of short period (spins opposed in half of the pairs at 6.05 Å) lies 31 meV per Pd higher. An order that turns over less often, as with two layers up and two down, or unevenly, as with one spin in four, lies closer to parallel spins, at +16.6 meV per Pd with the full k-points, but isn't counted as the best other state. The list leaves out the state without moments, which lies at +50.", "The Pd ions lie on a symmetry axis and, by a rough count from the net moment, may have their d level partly filled. Uniform strains that split it led to no clearly lower state, but no run started from a Jahn–Teller distortion that alternates from ion to ion. So r²SCAN could have missed a gap that needs such a distortion, or an order of the orbitals or charges.", "It is a half-metal, with its gap in the majority spin."]}}